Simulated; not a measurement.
{"formula": "Dy2CuGe4O12", "space_group": "P-1", "property": "effective masses", "method": {"name": "r²SCAN without spin–orbit coupling or phonons, as the bare bands' conductivity masses, averaged over each edge's carriers at 300 K", "program": "Our DFT code and BoltzTraP2 26.3.1", "known_error": "We have no test on magnets or on bands as narrow as its electrons' and holes', whose masses depend strongly on the functional, and whose real carriers often hop as small polarons."}, "notes": ["A carrier's mass is the harmonic mean over directions.", "The distance to the next band is the least at one k-point, among the states within 0.1 eV of the edge.", "A density-of-states mass is that of one band with both spins which would hold as many carriers.", "Real 4f levels, which are left out, can lie within the gap, and then take the place of a band edge.", "The moments are held in their order, which a real crystal may have lost at 300 K. Another order, even of nearly the same energy, can halve or double a heavy mass.", "Coordinates of k are in the reciprocal axes of the conventional cell.", "The remaining notes are on the crystal's structure and ground state.", "Dy is calculated as trivalent, with its 4f electrons held in the core, so their moment and levels are left out. Its PAW file is pslibrary's, regenerated with an added f projector that was set by agreement with VASP.", "r²SCAN can choose the wrong magnetic order, or give one to a crystal that really has none."], "caution": "Some of these results are doubtful; see the notes after them.", "values": {"electron_mass_mₑ": 8.1, "electron_masses_by_direction_mₑ": {"at 12° from [1−10]": 4.1, "at 5° from the normal to the ab plane": 10, "at 11° from [110]": 32}, "electron_density_of_states_mass_mₑ": 6.9, "effective_density_of_conduction_states_at_300_K_per_cm3": 4.5e+20, "conduction_bottom_at": "zone-boundary point k = (0, 0.5, 0.5)", "distance_to_the_next_conduction_band_of_its_spin_eV": 1.48, "distance_to_the_conduction_bottom_of_the_other_spin_eV": 1.41, "hole_mass_mₑ": 3.7, "hole_masses_by_direction_mₑ": {"at 18° from the normal to the bc plane": 2.5, "at 7° from the normal to the ab plane": 2.6, "at 16° from b": 23}, "hole_density_of_states_mass_mₑ": 4.0, "effective_density_of_valence_states_at_300_K_per_cm3": 2e+20, "valence_top_at": "near k = (0.44, 0.75, 0.37)", "distance_to_the_next_valence_band_of_its_spin_eV": 0.45, "distance_to_the_valence_top_of_the_other_spin_eV": 0.21}, "structure": {"cell": {"a": 4.921, "b": 7.199, "c": 7.908, "alpha": 66.46, "beta": 87.18, "gamma": 77.35}, "sites": [["Dy", "2i", 0.0476, 0.7686, 0.4532], ["Cu", "1a", 0, 0, 0], ["Ge", "2i", 0.4203, 0.3826, 0.7951], ["Ge", "2i", 0.461, 0.1665, 0.2229], ["O", "2i", 0.218, 0.4222, 0.6062], ["O", "2i", 0.228, 0.0651, 0.3885], ["O", "2i", 0.2476, 0.0076, 0.7977], ["O", "2i", 0.2525, 0.7736, 0.1918], ["O", "2i", 0.2664, 0.3046, 0.0103], ["O", "2i", 0.4134, 0.6556, 0.7137]], "relaxed_in": "r²SCAN", "starting_structure": "a measured one from the Crystallography Open Database"}, "ground_state": {"method": "r²SCAN", "program": "our DFT code", "energy_above_hull_meV_per_atom": 24, "magnetic_order_without_4f_moments": "ferromagnetic", "kind_of_order_is_decided_in_this_method": false}, "notes_on_the_results": {"notes": ["The gap of these bands, 1.93 eV, is well under HSE06's, 4.29, but HSE06 can overstate the gaps of such compounds, so either may be the nearer.", "The remaining notes are on the crystal's structure and ground state.", "The magnetic order is undecided, since the lowest states are too close to rank with confidence.", "The gap depends on the order: in r²SCAN and on the same k-points, another state, with opposed spins and no net moment, has a gap that is 0.08 eV wider.", "Without a U, the gap in r²SCAN of a compound with moments on an open d shell can be several times too narrow."]}, "run_times": {"this_property": ["Our DFT code, r²SCAN single point with band energies, 5 runs (19 atoms, 192 k-points, spin-polarised): from 27 s (bands at 2 k-points) to 51 s (bands at 293 k-points) on 16 vCPUs (AMD EPYC), summing to 3.6 min.", "BoltzTraP2, band interpolation and Boltzmann transport (19 atoms, 5 bands, 374 irreducible k-points): 3 s on 4 vCPUs (AMD EPYC).", "Together these used 59 vCPU-minutes."]}}